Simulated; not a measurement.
{"material": "amorphous SiO₂/largely crystalline HfO₂ with an oxide layer of 75% Pb and 25% Ce", "family": "dipole layers between amorphous silica and largely crystalline hafnia", "design": {"dopant": "Pb", "codopant": "Ce", "share": 25}, "added_cations_1e14_per_cm2": {"Ce": 1.81, "Pb": 5.44}, "method": "Learned potentials made this structure. NEP89 quenched the two films, and PET-MAD relaxed them, and then, with every mass set to 25 u, melted the middle of the stack at 5000 K, held it at 3200 K for 4.5 ps, cooled it to 1400 K in 9 ps and then to 100 K, and relaxed it. r²SCAN at 500 eV (PAW, Γ point, dipole correction) then relaxed it for up to 12 steps, towards 0.12 eV/Å. Atoms tagged 0 stayed where the potentials put them, and those tagged 2 moved as one body. The undoped stacks' and crystalline oxides' values were calculated beforehand in the DFT code, with the same PAW files. A threshold shift is the vacuum step of a blank, which is the same stack with a layer of HfO₂, less this stack's.", "check_against_measurements": "This method missed its check: for six elements, differences between mean shifts were 0.32 V off, where 0.25 was allowed and predicting no change gives 0.44. That supports a large change's direction, and not its size. The other quantities are unchecked. No measured shift was compared for Ce. No measured shift was compared for Pb.", "limits": "There is no silicon channel, gate metal or fixed charge, and the layer was put at the interface by hand. The potentials have no explicit long-range electrostatics. PET-MAD's energies favour large dipoles more than r²SCAN's do, so it probably exaggerates differences between layers. The slab's free faces can set its gap. The melt's height is fixed by an assumed volume for each oxide, which the added thickness mostly repeats.", "note": "This is one small glass. Its step scatters from glass to glass by 0.6 to 1.2 V, depending on the layer, so only the mean of many is a prediction. A state's shares are as the DFT code divides it among the atoms, and another division would give other shares.", "zero_of_the_shifts": "The blank only adds HfO₂ to HfO₂, which should shift nothing, yet its vacuum step lies 0.26 ± 0.05 V from that of the stack with no layer, for an unknown cause. So the zero of these shifts is unsure by about that much, and those from the blank were mostly more negative than the measured ones.", "threshold_shift_of_all_cells_V": {"mean": -0.707, "standard_error": 0.065, "cells": 122, "mean_from_the_stack_with_no_layer": -0.448}, "r2SCAN": {"vacuum_step_hafnia_less_silica_eV": -0.152, "slab_gap_eV": 1.917, "highest_filled_state_shares": {"O": 0.88, "Si": 0.0, "Hf": 0.04, "Pb": 0.07, "Ce": 0.01}, "lowest_empty_state_shares": {"O": 0.05, "Si": 0.0, "Hf": 0.0, "Pb": 0.0, "Ce": 0.95}, "threshold_shift_V": -0.855, "largest_force_left_eV_per_angstrom": 0.494, "dopants": {"Ce": {"effective_coordination_number": 6.34, "oxygen_bond_angstrom": 2.282, "share_of_its_oxygens_on_Si": 0.09, "share_of_its_oxygens_on_Hf": 0.82}, "Pb": {"effective_coordination_number": 3.33, "oxygen_bond_angstrom": 2.316, "share_of_its_oxygens_on_Si": 0.12, "share_of_its_oxygens_on_Hf": 0.94}}, "Si_O_Si_bridges": 46, "oxygens_on_one_Si": 4, "O_O_bonds": 0}, "structure_from_the_learned_potentials": {"cell_angstrom": [10.5, 10.5, 30.0], "elements": "O Si O Si O O O O O O Si O Si O O O O Si O Si O O O Si O O Si O O O O Si Si Si O O Si O Si O O O O O O O Si Si Si O Si O Si Si O Si O O O O Si O Si Si O O O O O O Si O O Hf O O Hf Hf Hf Hf O Hf O O Hf O Hf Hf Hf Hf O Hf O O O Hf O O Hf Hf O O O O O O O O O O O Hf Hf O O O O O Hf O Hf Hf O Hf Hf O O O Hf O O O O O O O Hf O O O O O O O Pb O O Pb O O O Ce Pb Pb Ce Pb O O O O O Pb", "tags": "011100111010010010100100011001100000111000110001110100000111101111111011211212222112122221111221122112222122121211212221211211122221121111121211111111111111111111", "positions_angstrom": [[3.092, 1.121, 7.76], [0.365, 8.7, 11.548], [5.449, 5.929, 9.835], [5.917, 9.18, 11.031], [2.183, 6.984, 5.969], [3.866, 6.94, 8.01], [1.769, 2.22, 9.765], [10.298, 8.195, 10.111], [2.886, 0.861, 11.704], [9.058, 6.115, 8.678], [2.866, 9.92, 10.934], [5.565, 9.463, 7.602], [1.804, 0.98, 8.726], [0.009, 5.632, 10.576], [3.583, 2.873, 5.946], [0.832, 9.074, 6.608], [9.424, 1.465, 10.11], [8.568, 6.41, 7.168], [2.042, 10.115, 9.554], [7.041, 9.083, 8.164], [3.903, 4.361, 8.243], [10.299, 7.736, 12.683], [1.005, 6.893, 8.281], [4.42, 4.039, 6.729], [9.868, 6.897, 6.278], [5.932, 7.714, 11.833], [6.931, 1.391, 12.11], [9.535, 0.22, 5.6], [8.294, 2.97, 8.229], [0.571, 2.136, 12.102], [4.375, 9.428, 10.66], [8.001, 0.454, 6.132], [0.483, 0.132, 6.334], [3.167, 1.306, 6.155], [6.786, 10.088, 5.394], [8.024, 4.979, 6.545], [2.712, 5.181, 11.967], [7.952, 6.361, 10.859], [9.074, 5.249, 11.253], [7.524, 7.674, 7.41], [7.779, 2.079, 5.954], [0.487, 0.898, 7.781], [6.9, 8.965, 9.763], [9.321, 5.306, 12.87], [7.997, 10.326, 7.661], [5.934, 3.531, 6.936], [3.774, 6.914, 6.365], [8.255, 2.552, 9.807], [2.027, 2.221, 11.376], [2.001, 8.763, 11.678], [7.532, 3.424, 6.877], [6.235, 5.254, 12.403], [3.947, 5.738, 9.116], [5.308, 9.598, 6.005], [4.627, 8.132, 5.654], [0.841, 7.464, 6.757], [4.285, 0.281, 5.588], [6.898, 1.961, 10.539], [6.48, 10.305, 12.012], [10.301, 10.162, 11.831], [9.84, 1.178, 11.662], [4.343, 5.45, 5.901], [10.372, 6.74, 9.406], [6.373, 6.189, 11.139], [8.591, 3.824, 10.75], [1.374, 5.613, 12.771], [2.769, 3.556, 11.844], [2.923, 5.736, 10.402], [0.49, 1.489, 17.169], [1.712, 0.873, 5.523], [0.059, 6.302, 13.392], [6.166, 2.085, 13.322], [3.732, 3.083, 22.599], [6.936, 4.743, 18.993], [5.096, 1.223, 20.703], [8.933, 8.33, 24.554], [1.322, 8.379, 19.098], [10.229, 3.078, 24.182], [2.318, 8.331, 23.081], [4.981, 3.079, 24.183], [6.453, 10.079, 22.791], [6.529, 1.369, 19.227], [8.157, 2.817, 18.881], [8.982, 6.578, 22.596], [9.166, 10.078, 20.485], [8.932, 1.332, 24.553], [10.229, 6.578, 24.181], [10.231, 10.078, 24.182], [7.566, 1.329, 23.078], [9.359, 3.111, 20.585], [5.199, 10.162, 18.709], [3.861, 2.884, 20.449], [10.466, 10.019, 18.804], [8.981, 10.078, 22.596], [3.684, 8.332, 24.557], [5.166, 6.887, 13.759], [7.821, 1.348, 20.976], [3.683, 4.836, 24.558], [2.317, 4.832, 23.082], [3.93, 6.714, 20.388], [7.816, 10.262, 18.955], [0.874, 4.829, 24.604], [3.683, 1.332, 24.556], [8.933, 4.83, 24.554], [1.204, 6.581, 22.793], [8.12, 6.488, 19.0], [8.983, 3.079, 22.595], [6.126, 8.328, 24.602], [0.224, 3.108, 19.03], [6.455, 3.078, 22.793], [10.48, 4.6, 16.741], [4.981, 10.078, 24.183], [1.191, 1.252, 19.138], [7.879, 8.362, 20.884], [6.125, 1.329, 24.604], [7.888, 4.655, 17.169], [1.204, 3.079, 22.794], [1.204, 10.081, 22.794], [7.568, 4.829, 23.078], [10.429, 8.35, 20.675], [2.316, 1.33, 23.082], [9.446, 6.569, 20.534], [2.551, 10.124, 18.956], [7.566, 8.33, 23.078], [3.944, 10.04, 20.458], [10.395, 4.867, 20.832], [3.802, 5.733, 12.986], [3.732, 10.08, 22.598], [4.98, 6.578, 24.182], [6.453, 6.578, 22.791], [3.733, 6.582, 22.598], [7.798, 4.699, 20.859], [1.242, 8.538, 16.963], [0.875, 8.329, 24.606], [5.514, 6.173, 19.191], [2.528, 1.327, 20.962], [9.474, 2.982, 17.224], [3.103, 4.806, 20.755], [10.361, 1.269, 20.701], [0.875, 1.328, 24.606], [2.58, 8.341, 20.928], [6.125, 4.828, 24.604], [0.155, 6.665, 18.732], [5.13, 8.38, 20.582], [1.645, 4.809, 18.45], [2.978, 2.361, 18.663], [0.022, 6.594, 14.946], [10.128, 10.013, 16.447], [5.562, 3.339, 19.448], [6.337, 6.092, 15.024], [8.522, 1.411, 12.562], [9.183, 6.441, 16.864], [2.494, 7.008, 15.993], [7.286, 4.196, 14.226], [6.69, 8.32, 18.916], [3.886, 0.806, 17.124], [2.909, 7.092, 18.726], [8.032, 8.19, 17.048], [5.992, 1.691, 17.217], [8.581, 2.048, 15.762], [4.036, 8.067, 14.798], [6.915, 0.76, 15.385]]}, "structure_after_r2SCAN": {"cell_angstrom": [10.5, 10.5, 30.0], "elements": "O Si O Si O O O O O O Si O Si O O O O Si O Si O O O Si O O Si O O O O Si Si Si O O Si O Si O O O O O O O Si Si Si O Si O Si Si O Si O O O O Si O Si Si O O O O O O Si O O Hf O O Hf Hf Hf Hf O Hf O O Hf O Hf Hf Hf Hf O Hf O O O Hf O O Hf Hf O O O O O O O O O O O Hf Hf O O O O O Hf O Hf Hf O Hf Hf O O O Hf O O O O O O O Hf O O O O O O O Pb O O Pb O O O Ce Pb Pb Ce Pb O O O O O Pb", "tags": "011100111010010010100100011001100000111000110001110100000111101111111011211212222112122221111221122112222122121211212221211211122221121111121211111111111111111111", "positions_angstrom": [[3.092, 1.121, 7.76], [0.341, 8.6, 11.703], [5.392, 5.85, 9.944], [5.858, 9.089, 11.024], [2.183, 6.984, 5.969], [3.866, 6.94, 8.01], [1.752, 2.21, 9.764], [10.334, 8.015, 10.277], [2.866, 0.824, 11.704], [9.058, 6.115, 8.678], [2.826, 9.88, 10.94], [5.565, 9.463, 7.602], [1.804, 0.98, 8.726], [-0.038, 5.423, 10.484], [3.583, 2.873, 5.946], [0.832, 9.074, 6.608], [9.432, 1.398, 10.082], [8.568, 6.41, 7.168], [2.009, 10.105, 9.557], [7.041, 9.083, 8.164], [3.903, 4.361, 8.243], [10.352, 7.655, 12.915], [1.005, 6.893, 8.281], [4.42, 4.039, 6.729], [9.868, 6.897, 6.278], [5.91, 7.677, 11.842], [6.851, 1.321, 11.964], [9.535, 0.22, 5.6], [8.294, 2.97, 8.229], [0.532, 2.029, 12.093], [4.318, 9.361, 10.632], [8.001, 0.454, 6.132], [0.483, 0.132, 6.334], [3.167, 1.306, 6.155], [6.786, 10.088, 5.394], [8.024, 4.979, 6.545], [2.674, 5.14, 11.871], [7.914, 6.286, 10.802], [9.006, 5.141, 11.186], [7.524, 7.674, 7.41], [7.779, 2.079, 5.954], [0.487, 0.898, 7.781], [6.865, 8.937, 9.752], [9.279, 5.202, 12.774], [7.997, 10.326, 7.661], [5.934, 3.531, 6.936], [3.774, 6.914, 6.365], [8.238, 2.458, 9.766], [1.992, 2.172, 11.378], [1.968, 8.765, 11.754], [7.532, 3.424, 6.877], [6.407, 5.313, 12.563], [3.947, 5.738, 9.116], [5.308, 9.598, 6.005], [4.627, 8.132, 5.654], [0.841, 7.464, 6.757], [4.285, 0.281, 5.588], [6.862, 1.793, 10.368], [6.4, 10.252, 11.976], [10.178, 10.046, 11.877], [9.79, 1.082, 11.647], [4.343, 5.45, 5.901], [10.398, 6.644, 9.426], [6.356, 6.2, 11.221], [8.452, 3.719, 10.752], [1.345, 5.55, 12.659], [2.742, 3.513, 11.818], [2.836, 5.708, 10.319], [0.641, 0.133, 17.028], [1.712, 0.873, 5.523], [0.019, 6.086, 13.382], [6.038, 2.112, 13.064], [3.973, 1.671, 22.447], [7.184, 3.335, 18.835], [5.358, -0.188, 20.516], [9.173, 6.918, 24.402], [1.557, 7.035, 19.03], [10.47, 1.666, 24.03], [2.559, 6.919, 22.929], [5.222, 1.667, 24.031], [6.694, 8.667, 22.64], [6.796, -0.058, 19.04], [8.416, 1.428, 18.679], [9.222, 5.166, 22.444], [9.4, 8.706, 20.349], [9.173, -0.08, 24.402], [10.47, 5.166, 24.03], [10.471, 8.666, 24.031], [7.807, -0.083, 22.926], [9.607, 1.743, 20.43], [5.454, 8.704, 18.572], [4.122, 1.48, 20.277], [10.727, 8.653, 18.721], [9.222, 8.666, 22.444], [3.924, 6.92, 24.405], [5.219, 6.204, 14.033], [8.059, -0.066, 20.797], [3.924, 3.424, 24.406], [2.558, 3.42, 22.93], [4.174, 5.324, 20.227], [8.094, 8.833, 18.773], [1.114, 3.417, 24.452], [3.924, -0.08, 24.404], [9.174, 3.418, 24.402], [1.445, 5.169, 22.641], [8.409, 5.081, 18.889], [9.224, 1.667, 22.443], [6.367, 6.916, 24.45], [0.475, 1.818, 18.844], [6.695, 1.666, 22.641], [10.776, 3.296, 16.489], [5.221, 8.666, 24.031], [1.449, -0.076, 18.988], [8.125, 6.969, 20.73], [6.366, -0.083, 24.452], [8.139, 3.343, 16.992], [1.445, 1.667, 22.642], [1.445, 8.669, 22.642], [7.808, 3.417, 22.926], [10.676, 6.982, 20.594], [2.557, -0.082, 22.93], [9.728, 5.179, 20.424], [2.817, 8.776, 18.798], [7.807, 6.918, 22.927], [4.2, 8.647, 20.318], [10.618, 3.462, 20.765], [3.788, 5.75, 12.834], [3.973, 8.668, 22.446], [5.221, 5.166, 24.03], [6.694, 5.166, 22.639], [3.974, 5.17, 22.446], [8.015, 3.263, 20.702], [1.443, 7.257, 16.929], [1.116, 6.917, 24.454], [5.758, 4.745, 19.073], [2.791, -0.086, 20.809], [9.719, 1.696, 17.017], [3.366, 3.415, 20.544], [10.614, -0.073, 20.538], [1.116, -0.084, 24.454], [2.823, 6.93, 20.769], [6.366, 3.416, 24.452], [0.488, 5.279, 18.662], [5.371, 6.964, 20.468], [2.041, 3.301, 18.189], [3.129, 1.107, 18.565], [-0.033, 5.959, 14.948], [10.268, 8.654, 16.414], [5.814, 1.9, 19.203], [5.517, 4.714, 15.147], [8.429, 1.363, 12.468], [9.556, 5.13, 16.849], [2.89, 5.857, 16.139], [7.269, 3.543, 14.304], [6.923, 6.882, 18.787], [4.189, -1.014, 16.822], [3.24, 5.826, 18.502], [8.063, 6.669, 16.85], [6.335, 0.088, 16.99], [8.832, 0.846, 15.506], [4.444, 7.449, 15.418], [7.247, -0.46, 15.137]]}, "run_times": ["melt and quench of 2 cells with the learned potential PET-MAD, 64 runs (162 atoms): 2,190 to 7,304 s each on 4 vCPUs (AMD EPYC, Intel Xeon).", "r²SCAN relaxation, 128 runs (162 atoms): 320 to 14,587 s each on 16 vCPUs (AMD EPYC, Intel Xeon).", "HSE06 single point, 3 runs (162 atoms): 591 to 923 s each on 16 vCPUs (AMD EPYC)."]}